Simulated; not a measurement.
{"subject": "Diffusion of H as an interstitial, at charge +1, along the (001) twin boundary of HfO2 (monoclinic)", "series": ["Interstitials diffusing along the (001) twin boundary of HfO2 (monoclinic), in which the moving element or its charge changes", "Diffusion of H as an interstitial, at charge +1, along grain boundaries of HfO2 (monoclinic), in which the boundary changes"], "method": "Plane-wave PAW r²SCAN, at a cutoff of 540 eV, with no spin–orbit coupling, zero-point energy, tunnelling or entropy. The periodic cell has 336 sites and one defect, 10.4 Å from its images. Its size is fixed, as are the atoms at its second boundary, 18.4 Å away. The perfect crystal's cell has 240 sites, and meshes that are about as dense. A learned potential proposed the defect's forms and the hops between them, some of several atoms at once, within about 4.5 Å of the boundary. An optimiser of ours then relaxed on r²SCAN's forces the forms that might be lowest, and the forms and saddles of the lowest routes, aiming at 0.03 eV/Å, on 2 k-points and with a Gaussian smearing of 0.01 eV. Those runs had no spin. Hops in which atoms pass from site to site in a ring round the cell were left out. Each relaxed hop was traced from end to end, in steps that move no atom by more than about 0.7 Å, so a short one may have no points but its ends and its top. No frequencies were calculated. Each energy is a single point on 2 k-points, with a search for lower electronic states, extrapolated from a smearing of 0.01 eV. In the hybrids that search is the program's lighter one. The other methods are such single points on r²SCAN's deciding structures, on 2 k-points, scaled to their own volume of HfO2: HSE06 (510 eV, lengths × 1), DD-PBE0 (510 eV, lengths × 1.001) and PBEsol (510 eV, lengths × 0.9974). Lengths, charges and moments are r²SCAN's. DD-PBE0 is a dielectric-dependent hybrid, whose share of exact exchange, 0.22, is one over r²SCAN's electronic permittivity of the host. The cell's charge is fixed, on a uniform background, with no correction for its images. Levels are means over the k-points, counted from the perfect crystal's valence edge. One with little share near the defect is the host's. The cell's charge bends the bands, and so shifts them by tenths of an eV or more. A route is a chain of hops that carries H on without end, at least partly along the named direction, and its migration barrier is its highest point over that defect's lowest form. Each migration barrier counts from the lowest state in its own cell, so where the boundary binds the mover it can have a higher one than the crystal and still carry more.", "known_errors": "In random cases with a gap, a second search, twice as hard and on another potential, changed the easiest direction's value by 0.14 eV on average (10% of the mean value), and by over 0.1 eV in 2 of 12, and the other direction's by 0.05 eV on average (3% of the mean value), and by over 0.1 eV in 1 of 10. In tests, mostly of metals' grain boundaries, a new search in a cell of about twice the area changed the easiest direction's value by 0.15 eV on average (8% of the mean value), and by over 0.1 eV in 7 of 12, and the other direction's by 0.13 eV on average (6% of the mean value), and by over 0.1 eV in 3 of 11. One ordered boundary or interface at 0 K isn't a real one, which is more disordered and has many routes.", "lab_check": "This sort missed its lab check, of migration barriers in oxides. The mean error of r²SCAN was 2.69 eV for 6 measured activation energies, none in HfO₂ (75% of their size, with all of ours too low). Differences between movers in one oxide were off by 2.33 eV, or 166% of their measured size. A measured one can include the cost of forming the defect, which a migration barrier doesn't.", "clean_boundary": {"method": "r²SCAN", "crystal": "monoclinic", "disorientation_deg": 180.0, "energy_J_m2": 0.522, "excess_volume_A": 0.12, "work_of_separation_J_m2": 2.94, "roomiest_hole_radius_A": 2.12, "roomiest_hole_radius_in_the_bulk_A": 2.03, "repeat_in_coincidence_cells": 1, "found_by": "A search of 1,530 trials on interatomic potentials, ranked by the learned PET-MAD, varied the grains' slide, the boundary's number of atoms and its repeat, at the crystal's composition. r²SCAN relaxed the lowest candidates, and this is the lowest of those that ended soundly, or the simplest that ties with it."}, "gap_of_the_perfect_crystal_eV": {"r²SCAN": 4.59, "HSE06": 5.68, "DD-PBE0": 6.15, "PBEsol": 4.0}, "in_the_perfect_crystal": [{"defect": "H as an interstitial", "searched": {"PET-MAD": {"starts": 88, "forms": 6, "paths": 72}, "r²SCAN": {"forms": 5, "paths": 2}}, "forms": [{"form": "A", "H": {"neighbours_A": {"O": [0.98]}, "next_atom_beyond_those_A": 1.94, "Voronoi_volume_A3": 8.5, "Bader_charge_e": 0.59}, "levels": {"r²SCAN": {"highest_filled": {"eV": 0.03, "share_near_the_defect": 0.03}, "lowest_empty": {"eV": 4.73, "share_near_the_defect": 0.13}}, "HSE06": {"highest_filled": {"eV": 0.04, "share_near_the_defect": 0.03}, "lowest_empty": {"eV": 5.85, "share_near_the_defect": 0.13}}}, "over_the_lowest_form_eV": {"r²SCAN": 0.0}}, {"form": "B", "H": {"neighbours_A": {"O": [0.97]}, "next_atom_beyond_those_A": 2.08, "Voronoi_volume_A3": 8.5, "Bader_charge_e": 0.59}, "levels": {"r²SCAN": {"highest_filled": {"eV": 0.03, "share_near_the_defect": 0.03}, "lowest_empty": {"eV": 4.74, "share_near_the_defect": 0.09}}}, "over_the_lowest_form_eV": {"r²SCAN": 0.07}}], "main_hops": [{"hop": 1, "between_forms": ["A", "B"], "atoms_that_move_A": [["H", 2.07]], "H_at_the_top": {"neighbours_A": {"O": [1.19, 1.25]}, "next_atom_beyond_those_A": 2.12, "Voronoi_volume_A3": 7.7, "Bader_charge_e": 0.59}, "levels": {"r²SCAN": {"highest_filled": {"eV": 0.03, "share_near_the_defect": 0.05}, "lowest_empty": {"eV": 4.74, "share_near_the_defect": 0.13}}}, "top_over_its_two_ends_eV": {"r²SCAN": [0.41, 0.35]}, "top_over_the_lowest_form_eV": {"r²SCAN": 0.41}}, {"hop": 2, "between_forms": ["A", "B"], "atoms_that_move_A": [["H", 2.32]], "H_at_the_top": {"neighbours_A": {"O": [0.98]}, "next_atom_beyond_those_A": 1.95, "Voronoi_volume_A3": 7.6, "Bader_charge_e": 0.6}, "levels": {"r²SCAN": {"highest_filled": {"eV": 0.03, "share_near_the_defect": 0.05}, "lowest_empty": {"eV": 4.73, "share_near_the_defect": 0.18}}, "HSE06": {"highest_filled": {"eV": 0.04, "share_near_the_defect": 0.05}, "lowest_empty": {"eV": 5.85, "share_near_the_defect": 0.18}}}, "top_over_its_two_ends_eV": {"r²SCAN": [0.53, 0.46]}, "top_over_the_lowest_form_eV": {"r²SCAN": 0.53}}], "lowest_route_in_any_direction": {"hops_in_a_repeat": 4, "repeat_A": 5.29, "highest_hop": 2, "migration_barrier_eV": {"r²SCAN": 0.53, "HSE06": 0.53, "DD-PBE0": 0.53, "PBEsol": 0.51}}}], "at_the_boundary": [{"defect": "H as an interstitial", "searched": {"PET-MAD": {"starts": 151, "forms": 23, "paths": 171}, "r²SCAN": {"forms": 18, "paths": 8, "further_tops_looked_at": 11}}, "forms": [{"form": "A", "H": {"height_A": 2.52, "neighbours_A": {"O": [0.98]}, "next_atom_beyond_those_A": 2.05, "Voronoi_volume_A3": 8.4, "Bader_charge_e": 0.58}, "levels": {"r²SCAN": {"highest_filled": {"eV": -0.03, "share_near_the_defect": 0.0}, "lowest_empty": {"eV": 4.6, "share_near_the_defect": 0.26}}, "HSE06": {"highest_filled": {"eV": -0.03, "share_near_the_defect": 0.0}, "lowest_empty": {"eV": 5.71, "share_near_the_defect": 0.27}}}, "over_the_lowest_form_eV": {"r²SCAN": 0.0}}, {"form": "B", "H": {"height_A": 3.7, "neighbours_A": {"O": [0.97]}, "next_atom_beyond_those_A": 2.07, "Voronoi_volume_A3": 8.8, "Bader_charge_e": 0.58}, "levels": {"r²SCAN": {"highest_filled": {"eV": -0.02, "share_near_the_defect": 0.0}, "lowest_empty": {"eV": 4.58, "share_near_the_defect": 0.27}}, "HSE06": {"highest_filled": {"eV": -0.01, "share_near_the_defect": 0.0}, "lowest_empty": {"eV": 5.68, "share_near_the_defect": 0.27}}}, "over_the_lowest_form_eV": {"r²SCAN": 0.01}}, {"form": "C", "H": {"height_A": 2.07, "neighbours_A": {"O": [0.97]}, "next_atom_beyond_those_A": 1.99, "Voronoi_volume_A3": 8.3, "Bader_charge_e": 0.57}, "levels": {"r²SCAN": {"highest_filled": {"eV": -0.03, "share_near_the_defect": 0.0}, "lowest_empty": {"eV": 4.59, "share_near_the_defect": 0.29}}}, "over_the_lowest_form_eV": {"r²SCAN": 0.03}}, {"form": "D", "H": {"height_A": 4.51, "neighbours_A": {"O": [0.97]}, "next_atom_beyond_those_A": 2.13, "Voronoi_volume_A3": 8.7, "Bader_charge_e": 0.59}, "levels": {"r²SCAN": {"highest_filled": {"eV": -0.0, "share_near_the_defect": 0.0}, "lowest_empty": {"eV": 4.57, "share_near_the_defect": 0.21}}}, "over_the_lowest_form_eV": {"r²SCAN": 0.07}}, {"form": "E", "H": {"height_A": 2.57, "neighbours_A": {"O": [0.98]}, "next_atom_beyond_those_A": 1.88, "Voronoi_volume_A3": 8.0, "Bader_charge_e": 0.58}, "levels": {"r²SCAN": {"highest_filled": {"eV": -0.02, "share_near_the_defect": 0.0}, "lowest_empty": {"eV": 4.58, "share_near_the_defect": 0.3}}}, "over_the_lowest_form_eV": {"r²SCAN": 0.16}}, {"form": "F", "H": {"height_A": 1.44, "neighbours_A": {"O": [1.07, 1.44]}, "next_atom_beyond_those_A": 2.1, "Voronoi_volume_A3": 7.2, "Bader_charge_e": 0.58}, "levels": {"r²SCAN": {"highest_filled": {"eV": -0.05, "share_near_the_defect": 0.0}, "lowest_empty": {"eV": 4.62, "share_near_the_defect": 0.18}}}, "over_the_lowest_form_eV": {"r²SCAN": 0.76}}], "main_hops": [{"hop": 1, "between_forms": ["E", "C"], "atoms_that_move_A": [["H", 0.91]], "H_at_the_top": {"height_A": 2.46, "neighbours_A": {"O": [1.2, 1.26]}, "next_atom_beyond_those_A": 2.1, "Voronoi_volume_A3": 7.4, "Bader_charge_e": 0.59}, "levels": {"r²SCAN": {"highest_filled": {"eV": -0.03, "share_near_the_defect": 0.0}, "lowest_empty": {"eV": 4.59, "share_near_the_defect": 0.32}}}, "top_over_its_two_ends_eV": {"r²SCAN": [0.22, 0.35]}, "top_over_the_lowest_form_eV": {"r²SCAN": 0.38}}, {"hop": 2, "between_forms": ["A", "C"], "atoms_that_move_A": [["H", 2.33]], "H_at_the_top": {"height_A": 3.16, "neighbours_A": {"O": [0.98]}, "next_atom_beyond_those_A": 1.84, "Voronoi_volume_A3": 7.6, "Bader_charge_e": 0.58}, "levels": {"r²SCAN": {"highest_filled": {"eV": -0.04, "share_near_the_defect": 0.0}, "lowest_empty": {"eV": 4.59, "share_near_the_defect": 0.35}}}, "top_over_its_two_ends_eV": {"r²SCAN": [0.41, 0.38]}, "top_over_the_lowest_form_eV": {"r²SCAN": 0.41}}, {"hop": 3, "between_forms": ["B", "E"], "atoms_that_move_A": [["H", 2.29]], "H_at_the_top": {"height_A": 2.28, "neighbours_A": {"O": [0.99]}, "next_atom_beyond_those_A": 1.79, "Voronoi_volume_A3": 7.3, "Bader_charge_e": 0.61}, "levels": {"r²SCAN": {"highest_filled": {"eV": -0.02, "share_near_the_defect": 0.0}, "lowest_empty": {"eV": 4.61, "share_near_the_defect": 0.35}}, "HSE06": {"highest_filled": {"eV": -0.01, "share_near_the_defect": 0.0}, "lowest_empty": {"eV": 5.72, "share_near_the_defect": 0.34}}}, "top_over_its_two_ends_eV": {"r²SCAN": [0.45, 0.29]}, "top_over_the_lowest_form_eV": {"r²SCAN": 0.46}}, {"hop": 4, "between_forms": ["A", "B"], "atoms_that_move_A": [["H", 1.51]], "H_at_the_top": {"height_A": 2.84, "neighbours_A": {"O": [1.22, 1.26]}, "next_atom_beyond_those_A": 2.1, "Voronoi_volume_A3": 7.7, "Bader_charge_e": 0.59}, "levels": {"r²SCAN": {"highest_filled": {"eV": -0.02, "share_near_the_defect": 0.0}, "lowest_empty": {"eV": 4.63, "share_near_the_defect": 0.29}}, "HSE06": {"highest_filled": {"eV": -0.02, "share_near_the_defect": 0.0}, "lowest_empty": {"eV": 5.74, "share_near_the_defect": 0.29}}}, "top_over_its_two_ends_eV": {"r²SCAN": [0.47, 0.47]}, "top_over_the_lowest_form_eV": {"r²SCAN": 0.47}}, {"hop": 5, "between_forms": ["C", "F"], "atoms_that_move_A": [["H", 1.07]], "H_at_the_top": {"height_A": 1.44, "neighbours_A": {"O": [1.07, 1.44]}, "next_atom_beyond_those_A": 2.1, "Voronoi_volume_A3": 7.2, "Bader_charge_e": 0.58}, "levels": {"r²SCAN": {"highest_filled": {"eV": -0.05, "share_near_the_defect": 0.0}, "lowest_empty": {"eV": 4.62, "share_near_the_defect": 0.19}}}, "top": "Its higher end, as no barrier was found between the two.", "top_over_its_two_ends_eV": {"r²SCAN": [0.73, 0.0]}, "top_over_the_lowest_form_eV": {"r²SCAN": 0.76}}, {"hop": 6, "between_forms": ["C", "F"], "atoms_that_move_A": [["H", 4.48]], "H_at_the_top": {"height_A": 1.77, "neighbours_A": {"O": [0.96]}, "next_atom_beyond_those_A": 1.88, "Voronoi_volume_A3": 7.5, "Bader_charge_e": 0.52}, "levels": {"r²SCAN": {"highest_filled": {"eV": -0.03, "share_near_the_defect": 0.0}, "lowest_empty": {"eV": 4.69, "share_near_the_defect": 0.21}}, "HSE06": {"highest_filled": {"eV": -0.03, "share_near_the_defect": 0.0}, "lowest_empty": {"eV": 5.8, "share_near_the_defect": 0.2}}}, "top_over_its_two_ends_eV": {"r²SCAN": [1.19, 0.46]}, "top_over_the_lowest_form_eV": {"r²SCAN": 1.22}}], "lowest_route_along_[100]": {"hops_in_a_repeat": 2, "repeat_A": {"[100]": 5.11, "[010]": 0.0}, "highest_hop": 6, "migration_barrier_eV": {"r²SCAN": 1.22, "HSE06": 1.23, "DD-PBE0": 1.21, "PBEsol": 1.25}}, "lowest_route_along_[010]": {"hops_in_a_repeat": 4, "repeat_A": {"[100]": 0.0, "[010]": 5.18}, "highest_hop": 4, "migration_barrier_eV": {"r²SCAN": 0.47, "HSE06": 0.5, "DD-PBE0": 0.5, "PBEsol": 0.44}}}], "result": {"in the perfect crystal": {"migration_barrier_eV": {"r²SCAN": 0.53, "HSE06": 0.53, "DD-PBE0": 0.53, "PBEsol": 0.51}}, "along [100]": {"migration_barrier_eV": {"r²SCAN": 1.22, "HSE06": 1.23, "DD-PBE0": 1.21, "PBEsol": 1.25}}, "along [010]": {"migration_barrier_eV": {"r²SCAN": 0.47, "HSE06": 0.5, "DD-PBE0": 0.5, "PBEsol": 0.44}}, "easiest_direction_less_the_perfect_crystal_eV": {"r²SCAN": -0.06, "HSE06": -0.03, "DD-PBE0": -0.03, "PBEsol": -0.07}, "agreement": "In r²SCAN and PBEsol the migration barrier is lower along the boundary. In HSE06 and DD-PBE0 the difference is within 0.05 eV of zero. They span 0.04 eV, or 57% of the largest. A charged cell gives no segregation energy, so this doesn't say whether the boundary carries more or less than the crystal. A barrier can be higher only because the defect is bound.", "log10_rates": {"about": "The common logarithm of (kT/h) exp(−E/kT), per second, with that migration barrier as E. The prefactor is assumed, and entropies and correlation are left out, so it may be off by a few powers of ten. It's for a defect that is already there.", "at_400_C": {"easiest direction": {"r²SCAN": 9.6, "HSE06": 9.4, "DD-PBE0": 9.4, "PBEsol": 9.9, "spread": 0.5}, "perfect crystal": {"r²SCAN": 9.2, "HSE06": 9.2, "DD-PBE0": 9.2, "PBEsol": 9.3, "spread": 0.1}}, "at_1000_C": {"easiest direction": {"r²SCAN": 11.6, "HSE06": 11.4, "DD-PBE0": 11.4, "PBEsol": 11.7, "spread": 0.3}, "perfect crystal": {"r²SCAN": 11.3, "HSE06": 11.3, "DD-PBE0": 11.3, "PBEsol": 11.4, "spread": 0.1}}}}, "structures": {"of": "H as an interstitial, at the boundary, relaxed in r²SCAN", "cell_A": [[10.2269, 5.1817, 0.0], [0.0, 10.3634, 0.0], [0.0, -0.7839, 36.7928]], "boundary_at_z_A": 18.4, "symbols": "Hf Hf O O O O O O O O Hf Hf O O O O O O O O Hf Hf O O O O O O O O Hf Hf O O O O O O O O Hf Hf O O O O Hf Hf O O O O Hf Hf O O O O Hf Hf O O O O Hf Hf O O O O Hf Hf O O O O Hf Hf O O O O Hf Hf O O O O Hf Hf O O O O Hf Hf O O O O Hf Hf O O O O Hf Hf O O O O Hf Hf Hf Hf O O O O Hf Hf O O O O Hf Hf O O O O Hf Hf O O O O Hf Hf O O O O Hf Hf O O O O Hf Hf O O O O Hf Hf O O O O Hf Hf O O O O Hf Hf O O O O Hf Hf O O O O Hf Hf O O O O Hf Hf Hf Hf O O O O Hf Hf O O O O Hf Hf O O O O Hf Hf O O O O Hf Hf O O O O Hf Hf O O O O Hf Hf O O O O Hf Hf O O O O Hf Hf O O O O Hf Hf O O O O Hf Hf O O O O Hf Hf O O O O Hf Hf Hf Hf O O O O Hf Hf O O O O Hf Hf O O O O Hf Hf O O O O Hf Hf O O O O Hf Hf O O O O Hf Hf O O O O Hf Hf O O O O Hf Hf O O O O Hf Hf O O O O Hf Hf O O O O Hf Hf O O O O Hf Hf H", "lowest_form_A": [[2.67, 0.2, 0.0], [0.33, 2.79, 0.0], [4.08, 4.1, 0.68], [1.13, 1.26, 1.16], [1.46, 3.83, 1.49], [3.5, 1.05, 1.92], [3.5, 3.74, 34.87], [1.46, 0.96, 35.31], [1.13, 3.53, 35.64], [4.08, 0.69, 36.11], [2.67, 5.38, 0.0], [0.33, 7.97, 0.0], [4.08, 9.28, 0.68], [1.13, 6.44, 1.16], [1.46, 9.01, 1.49], [3.5, 6.23, 1.92], [3.5, 8.92, 34.87], [1.46, 6.14, 35.31], [1.13, 8.71, 35.64], [4.08, 5.88, 36.11], [7.79, 5.38, 0.0], [5.44, 7.97, 0.0], [9.2, 9.28, 0.68], [6.24, 6.44, 1.16], [6.58, 9.01, 1.49], [8.61, 6.23, 1.92], [8.61, 8.92, 34.87], [6.58, 6.14, 35.31], [6.24, 8.71, 35.64], [9.2, 5.88, 36.11], [7.79, 10.56, 0.0], [5.44, 13.15, 0.0], [9.2, 14.46, 0.68], [6.24, 11.62, 1.16], [6.58, 14.19, 1.49], [8.61, 11.42, 1.92], [8.61, 14.1, 34.87], [6.58, 11.32, 35.31], [6.24, 13.89, 35.64], [9.2, 11.06, 36.11], [5.06, 4.99, 2.42], [2.24, 2.36, 2.82], [3.84, 3.59, 3.25], [0.65, 1.28, 3.79], [1.09, 3.93, 4.09], [3.01, 1.61, 4.66], [4.66, 2.82, 5.04], [1.77, 0.21, 5.46], [3.43, 4.23, 5.84], [0.21, 1.32, 6.43], [0.67, 3.85, 6.71], [2.55, 0.93, 7.33], [4.22, 4.96, 7.66], [1.33, 2.37, 8.09], [3.02, 3.51, 8.44], [4.88, 1.27, 9.07], [0.24, 3.92, 9.33], [2.1, 1.67, 9.97], [3.78, 2.81, 10.28], [0.89, 0.22, 10.71], [2.58, 4.27, 11.05], [4.44, 1.32, 11.69], [4.92, 3.85, 11.95], [1.67, 0.92, 12.59], [3.34, -0.23, 12.91], [0.46, 2.37, 13.33], [2.16, 3.51, 13.68], [4.01, 1.26, 14.3], [4.49, 3.9, 14.6], [1.25, 1.67, 15.2], [2.97, 2.72, 15.5], [0.05, 0.2, 15.98], [1.73, 4.35, 16.23], [3.66, 1.31, 16.9], [3.92, 3.88, 17.22], [1.02, 1.09, 17.73], [2.44, -0.19, 18.41], [4.77, 2.4, 18.4], [1.05, 3.71, 18.99], [3.98, 0.89, 19.56], [3.65, 3.46, 19.89], [1.62, 0.65, 20.31], [0.05, 4.6, 20.82], [2.88, 1.97, 21.23], [1.27, 3.19, 21.61], [4.47, 0.89, 22.18], [4.02, 3.53, 22.49], [2.1, 1.23, 23.04], [0.45, 2.43, 23.45], [3.34, -0.18, 23.87], [1.68, 3.84, 24.22], [4.91, 0.93, 24.83], [4.44, 3.46, 25.1], [2.56, 0.55, 25.71], [0.89, 4.57, 26.08], [3.78, 1.98, 26.5], [2.11, 3.13, 26.84], [0.24, 0.87, 27.46], [4.88, 3.52, 27.73], [3.01, 1.27, 28.34], [1.33, 2.42, 28.7], [4.22, -0.17, 29.12], [2.55, 3.85, 29.47], [0.67, 0.94, 30.08], [0.21, 3.47, 30.36], [3.43, 0.56, 30.95], [1.77, -0.6, 31.33], [4.66, 1.97, 31.75], [3.01, 3.18, 32.14], [1.09, 0.86, 32.7], [0.65, 3.51, 33.0], [3.84, 1.2, 33.54], [2.24, 2.43, 33.97], [5.06, -0.2, 34.37], [5.06, 10.17, 2.42], [2.24, 7.54, 2.82], [3.84, 8.77, 3.25], [0.65, 6.47, 3.79], [1.09, 9.11, 4.09], [3.01, 6.8, 4.66], [4.66, 8.0, 5.04], [1.77, 5.4, 5.46], [3.43, 9.41, 5.84], [0.21, 6.5, 6.44], [0.67, 9.03, 6.71], [2.55, 6.11, 7.33], [4.22, 10.14, 7.66], [1.33, 7.55, 8.09], [3.01, 8.7, 8.44], [4.88, 6.45, 9.07], [0.24, 9.1, 9.33], [2.1, 6.85, 9.96], [3.78, 7.99, 10.28], [0.9, 5.4, 10.71], [2.57, 9.43, 11.07], [4.44, 6.5, 11.69], [4.91, 9.03, 11.96], [1.67, 6.11, 12.58], [3.35, 4.96, 12.9], [0.45, 7.54, 13.34], [2.11, 8.73, 13.73], [4.0, 6.43, 14.32], [4.47, 9.09, 14.6], [1.25, 6.78, 15.17], [2.87, 8.02, 15.57], [-0.12, 5.45, 15.94], [1.62, 9.34, 16.46], [3.61, 6.5, 16.93], [3.99, 9.08, 17.23], [0.97, 6.24, 17.71], [2.46, 5.05, 18.48], [4.79, 7.59, 18.41], [1.03, 8.88, 19.07], [3.98, 6.08, 19.58], [3.65, 8.64, 19.88], [1.63, 5.84, 20.32], [0.06, 9.78, 20.83], [2.89, 7.17, 21.25], [1.28, 8.38, 21.64], [4.47, 6.07, 22.19], [4.02, 8.71, 22.49], [2.1, 6.41, 23.05], [0.45, 7.61, 23.46], [3.34, 5.0, 23.88], [1.68, 9.02, 24.23], [4.91, 6.12, 24.83], [4.44, 8.65, 25.1], [2.57, 5.72, 25.72], [0.9, 9.75, 26.08], [3.78, 7.16, 26.5], [2.11, 8.31, 26.84], [0.24, 6.05, 27.46], [4.88, 8.7, 27.73], [3.01, 6.45, 28.34], [1.33, 7.6, 28.7], [4.22, 5.01, 29.12], [2.55, 9.04, 29.47], [0.67, 6.12, 30.08], [0.21, 8.65, 30.36], [3.43, 5.74, 30.95], [1.77, 4.58, 31.33], [4.66, 7.15, 31.75], [3.01, 8.36, 32.14], [1.09, 6.04, 32.7], [0.65, 8.69, 33.0], [3.84, 6.38, 33.54], [2.24, 7.61, 33.97], [5.06, 4.98, 34.37], [10.17, 10.17, 2.42], [7.35, 7.54, 2.82], [8.95, 8.77, 3.25], [5.76, 6.47, 3.79], [6.21, 9.11, 4.09], [8.13, 6.8, 4.66], [9.78, 8.0, 5.04], [6.89, 5.39, 5.46], [8.55, 9.41, 5.84], [5.32, 6.5, 6.43], [5.79, 9.03, 6.71], [7.66, 6.12, 7.32], [9.34, 10.14, 7.66], [6.45, 7.55, 8.09], [8.12, 8.7, 8.44], [9.99, 6.45, 9.07], [5.35, 9.1, 9.33], [7.22, 6.84, 9.95], [8.9, 7.99, 10.28], [6.01, 5.4, 10.71], [7.68, 9.43, 11.07], [9.56, 6.51, 11.69], [10.03, 9.04, 11.96], [6.8, 6.13, 12.56], [8.46, 4.98, 12.92], [5.56, 7.54, 13.34], [7.21, 8.74, 13.74], [9.14, 6.45, 14.31], [9.57, 9.11, 14.59], [6.38, 6.78, 15.15], [7.99, 7.99, 15.55], [5.17, 5.38, 15.98], [6.76, 9.31, 16.49], [8.75, 6.55, 16.92], [9.15, 9.12, 17.21], [6.12, 6.26, 17.72], [7.55, 4.99, 18.42], [9.89, 7.57, 18.4], [6.15, 8.88, 19.08], [9.09, 6.06, 19.56], [8.77, 8.63, 19.87], [6.73, 5.84, 20.31], [5.17, 9.78, 20.84], [7.99, 7.15, 21.23], [6.39, 8.38, 21.64], [9.58, 6.07, 22.18], [9.13, 8.72, 22.48], [7.22, 6.4, 23.05], [5.57, 7.61, 23.46], [8.46, 5.0, 23.87], [6.8, 9.02, 24.23], [10.02, 6.12, 24.82], [9.56, 8.65, 25.1], [7.68, 5.73, 25.72], [6.01, 9.75, 26.08], [8.89, 7.16, 26.5], [7.22, 8.31, 26.84], [5.35, 6.05, 27.46], [9.99, 8.71, 27.72], [8.12, 6.45, 28.34], [6.45, 7.6, 28.7], [9.33, 5.01, 29.12], [7.66, 9.04, 29.47], [5.78, 6.12, 30.08], [5.32, 8.65, 30.36], [8.54, 5.74, 30.95], [6.89, 4.58, 31.33], [9.78, 7.15, 31.75], [8.13, 8.36, 32.14], [6.21, 6.04, 32.7], [5.76, 8.69, 33.0], [8.95, 6.38, 33.54], [7.35, 7.61, 33.97], [10.17, 4.98, 34.37], [10.17, 15.35, 2.42], [7.35, 12.72, 2.82], [8.95, 13.95, 3.25], [5.76, 11.65, 3.79], [6.21, 14.29, 4.09], [8.13, 11.98, 4.66], [9.78, 13.18, 5.04], [6.89, 10.58, 5.46], [8.54, 14.59, 5.84], [5.32, 11.68, 6.43], [5.79, 14.21, 6.7], [7.66, 11.3, 7.32], [9.33, 15.32, 7.66], [6.45, 12.73, 8.09], [8.12, 13.88, 8.45], [9.99, 11.63, 9.07], [5.35, 14.29, 9.32], [7.22, 12.02, 9.96], [8.9, 13.17, 10.29], [6.01, 10.58, 10.7], [7.69, 14.62, 11.07], [9.56, 11.69, 11.7], [10.03, 14.22, 11.97], [6.8, 11.31, 12.56], [8.45, 10.14, 12.9], [5.58, 12.73, 13.32], [7.21, 13.94, 13.73], [9.1, 11.63, 14.32], [9.58, 14.28, 14.61], [6.38, 11.97, 15.15], [7.96, 13.23, 15.56], [5.2, 10.54, 15.98], [6.71, 14.5, 16.49], [8.69, 11.76, 16.93], [9.1, 14.3, 17.23], [6.12, 11.43, 17.73], [7.55, 10.18, 18.43], [9.89, 12.78, 18.4], [6.13, 14.07, 19.08], [9.1, 11.24, 19.56], [8.76, 13.81, 19.88], [6.74, 11.02, 20.31], [5.17, 14.95, 20.84], [7.99, 12.33, 21.23], [6.39, 13.56, 21.64], [9.59, 11.25, 22.18], [9.14, 13.89, 22.49], [7.22, 11.59, 23.05], [5.57, 12.79, 23.46], [8.45, 10.18, 23.87], [6.8, 14.2, 24.23], [10.02, 11.3, 24.82], [9.56, 13.83, 25.1], [7.68, 10.91, 25.72], [6.01, 14.93, 26.08], [8.89, 12.34, 26.5], [7.22, 13.49, 26.84], [5.35, 11.23, 27.46], [9.99, 13.89, 27.73], [8.12, 11.63, 28.34], [6.45, 12.78, 28.7], [9.33, 10.19, 29.12], [7.66, 14.22, 29.47], [5.78, 11.3, 30.08], [5.32, 13.83, 30.36], [8.54, 10.92, 30.95], [6.89, 9.76, 31.33], [9.78, 12.33, 31.75], [8.13, 13.54, 32.14], [6.21, 11.22, 32.7], [5.76, 13.87, 33.0], [8.95, 11.56, 33.54], [7.35, 12.8, 33.97], [10.17, 10.17, 34.37], [2.22, 5.12, 15.88]], "top_of_the_easiest_route_A": [[2.67, 0.2, 0.0], [0.33, 2.79, 0.0], [4.08, 4.1, 0.68], [1.13, 1.26, 1.16], [1.46, 3.83, 1.49], [3.5, 1.05, 1.92], [3.5, 3.74, 34.87], [1.46, 0.96, 35.31], [1.13, 3.53, 35.64], [4.08, 0.69, 36.11], [2.67, 5.38, 0.0], [0.33, 7.97, 0.0], [4.08, 9.28, 0.68], [1.13, 6.44, 1.16], [1.46, 9.01, 1.49], [3.5, 6.23, 1.92], [3.5, 8.92, 34.87], [1.46, 6.14, 35.31], [1.13, 8.71, 35.64], [4.08, 5.88, 36.11], [7.79, 5.38, 0.0], [5.44, 7.97, 0.0], [9.2, 9.28, 0.68], [6.24, 6.44, 1.16], [6.58, 9.01, 1.49], [8.61, 6.23, 1.92], [8.61, 8.92, 34.87], [6.58, 6.14, 35.31], [6.24, 8.71, 35.64], [9.2, 5.88, 36.11], [7.79, 10.56, 0.0], [5.44, 13.15, 0.0], [9.2, 14.46, 0.68], [6.24, 11.62, 1.16], [6.58, 14.19, 1.49], [8.61, 11.42, 1.92], [8.61, 14.1, 34.87], [6.58, 11.32, 35.31], [6.24, 13.89, 35.64], [9.2, 11.06, 36.11], [5.06, 4.99, 2.42], [2.24, 2.36, 2.82], [3.84, 3.59, 3.25], [0.65, 1.28, 3.79], [1.1, 3.93, 4.09], [3.02, 1.61, 4.66], [4.66, 2.82, 5.04], [1.78, 0.21, 5.46], [3.44, 4.23, 5.84], [0.21, 1.32, 6.44], [0.68, 3.84, 6.71], [2.55, 0.93, 7.33], [4.22, 4.96, 7.66], [1.34, 2.37, 8.09], [3.02, 3.5, 8.44], [4.88, 1.26, 9.07], [0.24, 3.92, 9.33], [2.11, 1.66, 9.97], [3.79, 2.8, 10.28], [0.9, 0.21, 10.72], [2.59, 4.27, 11.04], [4.44, 1.31, 11.7], [4.92, 3.85, 11.95], [1.66, 0.9, 12.6], [3.35, -0.22, 12.92], [0.46, 2.36, 13.34], [2.16, 3.5, 13.65], [4.01, 1.27, 14.31], [4.49, 3.91, 14.59], [1.25, 1.68, 15.2], [2.92, 2.82, 15.52], [0.05, 0.21, 15.98], [1.77, 4.47, 16.17], [3.64, 1.36, 16.9], [3.93, 3.92, 17.23], [1.02, 1.07, 17.72], [2.44, -0.18, 18.42], [4.76, 2.42, 18.4], [1.06, 3.72, 18.95], [3.97, 0.89, 19.56], [3.65, 3.46, 19.89], [1.61, 0.67, 20.31], [0.05, 4.62, 20.81], [2.87, 1.98, 21.22], [1.26, 3.2, 21.6], [4.46, 0.9, 22.18], [4.02, 3.54, 22.49], [2.1, 1.24, 23.04], [0.44, 2.44, 23.45], [3.33, -0.17, 23.87], [1.68, 3.85, 24.22], [4.9, 0.94, 24.83], [4.44, 3.47, 25.1], [2.56, 0.55, 25.71], [0.89, 4.58, 26.08], [3.78, 1.99, 26.5], [2.1, 3.14, 26.84], [0.23, 0.88, 27.46], [4.88, 3.53, 27.72], [3.0, 1.27, 28.34], [1.33, 2.42, 28.7], [4.22, -0.17, 29.12], [2.55, 3.86, 29.47], [0.67, 0.94, 30.08], [0.21, 3.47, 30.36], [3.43, 0.56, 30.95], [1.77, -0.6, 31.33], [4.66, 1.97, 31.75], [3.01, 3.18, 32.14], [1.09, 0.86, 32.7], [0.65, 3.51, 33.0], [3.83, 1.2, 33.54], [2.24, 2.43, 33.97], [5.06, -0.2, 34.37], [5.06, 10.17, 2.42], [2.24, 7.54, 2.82], [3.84, 8.77, 3.25], [0.65, 6.46, 3.79], [1.09, 9.11, 4.09], [3.02, 6.79, 4.66], [4.66, 8.0, 5.04], [1.78, 5.39, 5.46], [3.43, 9.41, 5.84], [0.21, 6.5, 6.44], [0.67, 9.03, 6.71], [2.55, 6.11, 7.33], [4.22, 10.14, 7.66], [1.34, 7.55, 8.09], [3.01, 8.7, 8.45], [4.89, 6.44, 9.07], [0.24, 9.1, 9.34], [2.11, 6.85, 9.96], [3.79, 7.99, 10.29], [0.9, 5.4, 10.71], [2.57, 9.43, 11.08], [4.46, 6.5, 11.68], [4.91, 9.03, 11.96], [1.69, 6.12, 12.56], [3.36, 4.96, 12.9], [0.46, 7.53, 13.33], [2.11, 8.71, 13.76], [4.03, 6.44, 14.31], [4.48, 9.1, 14.61], [1.4, 6.62, 15.16], [2.92, 8.05, 15.58], [-0.16, 5.38, 16.0], [1.61, 9.31, 16.46], [3.63, 6.56, 16.93], [3.99, 9.11, 17.24], [0.95, 6.27, 17.7], [2.45, 5.08, 18.39], [4.79, 7.6, 18.41], [1.03, 8.89, 19.08], [3.98, 6.08, 19.56], [3.65, 8.64, 19.88], [1.61, 5.86, 20.29], [0.05, 9.79, 20.84], [2.87, 7.17, 21.24], [1.27, 8.39, 21.64], [4.46, 6.08, 22.18], [4.01, 8.72, 22.48], [2.09, 6.41, 23.04], [0.45, 7.62, 23.46], [3.34, 5.01, 23.87], [1.68, 9.03, 24.23], [4.9, 6.12, 24.83], [4.44, 8.65, 25.1], [2.56, 5.73, 25.71], [0.89, 9.76, 26.08], [3.78, 7.17, 26.5], [2.1, 8.32, 26.84], [0.23, 6.06, 27.46], [4.88, 8.71, 27.72], [3.0, 6.45, 28.34], [1.33, 7.61, 28.7], [4.22, 5.02, 29.12], [2.55, 9.04, 29.47], [0.67, 6.12, 30.08], [0.21, 8.65, 30.36], [3.43, 5.75, 30.95], [1.77, 4.58, 31.33], [4.66, 7.16, 31.75], [3.01, 8.36, 32.14], [1.09, 6.04, 32.7], [0.65, 8.69, 33.0], [3.83, 6.38, 33.54], [2.24, 7.61, 33.97], [5.06, 4.99, 34.37], [10.17, 10.17, 2.42], [7.35, 7.54, 2.82], [8.95, 8.77, 3.25], [5.76, 6.46, 3.79], [6.21, 9.11, 4.09], [8.13, 6.79, 4.66], [9.78, 8.0, 5.04], [6.89, 5.39, 5.46], [8.55, 9.41, 5.84], [5.32, 6.5, 6.43], [5.79, 9.03, 6.71], [7.67, 6.11, 7.32], [9.34, 10.14, 7.66], [6.45, 7.55, 8.09], [8.13, 8.7, 8.45], [10.0, 6.44, 9.07], [5.36, 9.1, 9.33], [7.23, 6.84, 9.95], [8.9, 7.98, 10.28], [6.02, 5.4, 10.7], [7.69, 9.42, 11.08], [9.57, 6.5, 11.69], [10.03, 9.03, 11.96], [6.81, 6.12, 12.56], [8.47, 4.97, 12.92], [5.57, 7.53, 13.33], [7.21, 8.74, 13.73], [9.14, 6.42, 14.31], [9.56, 9.08, 14.6], [6.38, 6.77, 15.14], [7.97, 7.99, 15.56], [5.15, 5.39, 15.98], [6.75, 9.33, 16.48], [8.76, 6.56, 16.92], [9.13, 9.12, 17.22], [6.13, 6.28, 17.71], [7.54, 5.01, 18.42], [9.89, 7.57, 18.41], [6.15, 8.89, 19.09], [9.09, 6.06, 19.57], [8.78, 8.64, 19.87], [6.72, 5.86, 20.31], [5.16, 9.79, 20.84], [7.98, 7.16, 21.23], [6.39, 8.39, 21.65], [9.58, 6.08, 22.18], [9.13, 8.72, 22.48], [7.21, 6.41, 23.04], [5.56, 7.62, 23.46], [8.45, 5.01, 23.87], [6.8, 9.03, 24.23], [10.02, 6.13, 24.82], [9.55, 8.65, 25.1], [7.68, 5.73, 25.71], [6.0, 9.76, 26.08], [8.89, 7.17, 26.5], [7.22, 8.32, 26.84], [5.34, 6.06, 27.46], [9.99, 8.71, 27.72], [8.12, 6.46, 28.34], [6.44, 7.61, 28.7], [9.33, 5.02, 29.12], [7.66, 9.04, 29.47], [5.78, 6.12, 30.08], [5.32, 8.66, 30.36], [8.54, 5.75, 30.95], [6.88, 4.58, 31.33], [9.77, 7.16, 31.75], [8.13, 8.36, 32.14], [6.2, 6.04, 32.7], [5.76, 8.69, 33.0], [8.95, 6.38, 33.54], [7.35, 7.61, 33.97], [10.17, 4.99, 34.37], [10.17, 15.35, 2.42], [7.35, 12.72, 2.82], [8.95, 13.95, 3.25], [5.76, 11.65, 3.79], [6.21, 14.29, 4.09], [8.13, 11.98, 4.66], [9.78, 13.18, 5.04], [6.89, 10.57, 5.46], [8.55, 14.59, 5.84], [5.32, 11.68, 6.44], [5.79, 14.21, 6.7], [7.67, 11.29, 7.32], [9.34, 15.32, 7.67], [6.45, 12.73, 8.09], [8.13, 13.87, 8.44], [10.0, 11.62, 9.07], [5.36, 14.28, 9.32], [7.22, 12.02, 9.96], [8.9, 13.16, 10.29], [6.01, 10.58, 10.71], [7.7, 14.61, 11.07], [9.56, 11.68, 11.71], [10.04, 14.2, 11.97], [6.81, 11.31, 12.56], [8.45, 10.14, 12.91], [5.57, 12.72, 13.33], [7.22, 13.93, 13.74], [9.17, 11.62, 14.35], [9.6, 14.25, 14.62], [6.39, 11.97, 15.15], [7.96, 13.24, 15.57], [5.18, 10.58, 15.98], [6.7, 14.51, 16.48], [8.67, 11.76, 16.94], [9.09, 14.32, 17.23], [6.11, 11.45, 17.73], [7.54, 10.2, 18.43], [9.88, 12.8, 18.41], [6.13, 14.08, 19.07], [9.09, 11.26, 19.56], [8.75, 13.82, 19.89], [6.72, 11.03, 20.31], [5.16, 14.96, 20.84], [7.99, 12.34, 21.24], [6.39, 13.57, 21.64], [9.58, 11.26, 22.17], [9.13, 13.9, 22.49], [7.21, 11.6, 23.05], [5.56, 12.8, 23.46], [8.45, 10.19, 23.87], [6.79, 14.21, 24.23], [10.02, 11.3, 24.82], [9.56, 13.84, 25.1], [7.68, 10.91, 25.72], [6.0, 14.94, 26.08], [8.89, 12.35, 26.5], [7.22, 13.5, 26.84], [5.34, 11.24, 27.46], [9.99, 13.89, 27.72], [8.12, 11.64, 28.34], [6.44, 12.79, 28.7], [9.33, 10.2, 29.12], [7.66, 14.22, 29.47], [5.78, 11.31, 30.08], [5.32, 13.84, 30.36], [8.54, 10.93, 30.95], [6.89, 9.76, 31.33], [9.77, 12.34, 31.75], [8.13, 13.54, 32.14], [6.2, 11.23, 32.7], [5.76, 13.87, 33.0], [8.95, 11.57, 33.54], [7.35, 12.8, 33.97], [10.17, 10.17, 34.37], [1.89, 5.57, 15.55]]}, "run_times": ["search for forms and paths on the learned potential PET-MAD (337 atoms): 16,278 s on 16 vCPUs (AMD EPYC 9755).", "r²SCAN relaxations of forms, paths and saddles in the DFT code, 57 runs (337 atoms): 31 to 509 s each on one H100.", "search for forms and paths on the learned potential PET-MAD, 11 runs (241 to 337 atoms): 2 to 3,423 s each on 8 vCPUs (AMD EPYC, AMD EPYC 9755, Intel Xeon).", "r²SCAN single point, with a search for lower electronic states, in the DFT code, 17 runs (240 to 337 atoms): 26 to 54 s each on one H100.", "HSE06 stresses of the perfect crystal, for its lattice, in the DFT code (12 atoms): 42 s on 16 vCPUs (AMD EPYC).", "HSE06 single point, with a search for lower electronic states, in the DFT code, 8 runs (241 to 337 atoms): 80 to 170 s each on one H100.", "r²SCAN electronic permittivity of the perfect crystal (12 atoms): 29 s on 16 vCPUs (AMD EPYC).", "DD-PBE0 stresses of the perfect crystal, for its lattice, in the DFT code (12 atoms): 34 s on 16 vCPUs (AMD EPYC).", "DD-PBE0 single point, with a search for lower electronic states, in the DFT code, 8 runs (241 to 337 atoms): 93 to 205 s each on one H100.", "PBEsol stresses of the perfect crystal, for its lattice, in the DFT code (12 atoms): 10 s on 16 vCPUs (AMD EPYC).", "PBEsol single point, with a search for lower electronic states, in the DFT code, 7 runs (241 to 337 atoms): 18 to 30 s each on one H100.", "r²SCAN single point, with a search for lower electronic states, in the DFT code (336 atoms): 50 s on one H200.", "PBEsol single point, with a search for lower electronic states, in the DFT code, 2 runs (240 to 336 atoms): 21 to 29 s each on one H200.", "r²SCAN band edges of the perfect crystal (12 atoms): 5 s on 16 vCPUs (AMD EPYC).", "HSE06 band edges of the perfect crystal (12 atoms): 14 s on 16 vCPUs (AMD EPYC).", "DD-PBE0 band edges of the perfect crystal (12 atoms): 16 s on 16 vCPUs (AMD EPYC).", "PBEsol band edges of the perfect crystal (12 atoms): 4 s on 16 vCPUs (AMD EPYC).", "r²SCAN relaxations of forms, paths and saddles in the DFT code, 34 runs (241 atoms): 134 to 5,924 s each on 16 vCPUs (AMD EPYC 9755, Intel Xeon 6975P-C, Intel Xeon Platinum 8375C, Intel Xeon Platinum 8488C).", "HSE06 single point, with a search for lower electronic states, in the DFT code (240 atoms): 86 s on one H200.", "DD-PBE0 single point, with a search for lower electronic states, in the DFT code (240 atoms): 99 s on one H200."]}